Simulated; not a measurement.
{"formula": "BaSr2(PO4)2", "space_group": "R-3m", "property": "Seebeck coefficient against doping and temperature", "of": {"carriers": "holes"}, "method": {"name": "Boltzmann equation at a constant relaxation time, on r²SCAN's bands with spin–orbit coupling", "program": "The DFT code and BoltzTraP2 26.3.1", "known_error": "In our only tests with gaps over 1 eV in r²SCAN, on three oxides and TiCoSb, whose gaps reach 2.2 eV, it fell short of all 14 measured coefficients, typically by a third."}, "notes": ["BoltzTraP2 interpolated the bands from 114 k-points that symmetry leaves distinct, and misses further points near the edges by about 1 meV.", "Each mass is that of one parabolic band with as many holes and the same conductivity or Seebeck coefficient.", "The values without an axis are for grains of all orientations side by side.", "While one sign of carrier conducts, the coefficient depends on how the relaxation time changes with energy, and not on its length. The second set of values has scattering in proportion to the density of states, which in doped crystals missed measurements by more, nearly always falling short, and sometimes had the wrong sign.", "Doping only moves the Fermi level in the static crystal's bands, which is crude at 10²¹ per cm³. Phonon drag and polarons are left out, and whether the crystal can be so doped or so heated isn't calculated.", "The remaining notes are on the crystal's structure and ground state.", "The gap in r²SCAN is typically 20 to 30% too narrow, by our tests."], "caution": "Some of these results are doubtful; see the notes after them.", "values": {"net_doping_per_cm3": [1e+18, 1e+19, 1e+20, 1e+21], "seebeck_coefficient_microvolt_per_K": {"300 K": [778, 580, 384, 199], "600 K": [841, 643, 444, 246], "900 K": [867, 669, 470, 271]}, "seebeck_coefficient_with_scattering_by_density_of_states_microvolt_per_K": {"300 K": [665, 467, 275, 123], "600 K": [795, 597, 400, 213], "900 K": [844, 646, 448, 253]}, "seebeck_coefficient_by_axis_microvolt_per_K": {"a": {"300 K": [796, 598, 401, 208], "600 K": [847, 649, 450, 251], "900 K": [875, 677, 478, 279]}, "c": {"300 K": [762, 564, 368, 189], "600 K": [834, 636, 438, 240], "900 K": [857, 659, 460, 261]}}, "conductivity_over_relaxation_time_1e18_per_ohm_m_s": {"300 K": [0.006, 0.06, 0.59, 5.4], "600 K": [0.0043, 0.043, 0.43, 4.1], "900 K": [0.0034, 0.034, 0.34, 3.2]}, "conductivity_over_relaxation_time_by_axis_1e18_per_ohm_m_s": {"a": {"300 K": [0.0044, 0.044, 0.43, 4.2], "600 K": [0.0034, 0.034, 0.34, 3.3], "900 K": [0.0027, 0.027, 0.27, 2.6]}, "c": {"300 K": [0.0093, 0.093, 0.91, 7.8], "600 K": [0.0061, 0.061, 0.61, 5.8], "900 K": [0.0046, 0.046, 0.46, 4.4]}}, "fermi_level_below_the_valence_band_top_eV": {"300 K": [-0.16, -0.1, -0.04, 0.03], "600 K": [-0.39, -0.27, -0.15, -0.03], "900 K": [-0.64, -0.46, -0.28, -0.1]}, "conductivity_mass_in_electron_masses": {"300 K": [4.7, 4.7, 4.8, 5.2], "600 K": [6.6, 6.6, 6.6, 6.9], "900 K": [8.4, 8.4, 8.4, 8.7]}, "seebeck_mass_in_electron_masses": {"300 K": [9.1, 9.1, 9.2, 9.5], "600 K": [7.4, 7.4, 7.4, 7.1], "900 K": [6.0, 6.0, 6.0, 5.8]}, "highest_power_factor_over_relaxation_time_1e10_W_per_m_K2_s": {"300 K": 21, "600 K": 25, "900 K": 24}, "doping_at_that_power_factor_per_cm3": {"300 K": 1e+21, "600 K": 1e+21, "900 K": 1e+21}, "seebeck_coefficient_at_that_power_factor_microvolt_per_K": {"300 K": 199, "600 K": 246, "900 K": 271}, "gap_of_these_bands_eV": 6.38}, "structure": {"cell": {"a": 5.448, "c": 20.258}, "sites": [["Ba", "3a", 0, 0, 0], ["Sr", "6c", 0, 0, 0.208], ["P", "6c", 0, 0, 0.4101], ["O", "6c", 0, 0, 0.3341], ["O", "18h", 0.1541, 0.8459, 0.5636]], "relaxed_in": "r²SCAN", "starting_structure": "a calculated one from the Materials Project"}, "ground_state": {"method": "r²SCAN", "program": "dft", "energy_above_hull_meV_per_atom": 13, "magnetic_order": "none"}, "notes_on_the_results": {"notes": ["The bands have a gap of 6.38 eV, against a gap of 6.39 eV without spin–orbit coupling.", "Within 0.3 eV of their top, the valence bands have maxima at the zone-boundary point k = (0, 0, 1.5) (one valley), at the zone-boundary point k = (0, 0, 1.5) (one valley, 0.02 eV lower), at a point near k = (0.33, 0.36, 0.05) (2 valleys, 0.05 eV lower) and at the zone-boundary point k = (0, 0, 1.5) (one valley, 0.21 eV lower). Here k is in the reciprocal axes of the conventional cell. Valleys with a barrier of under 15 meV between them count as one.", "The highest power factor is sought among the dopings of 10¹⁷ to 10²¹ per cm³ that give the coefficient the carriers' own sign, and leave the Fermi level within 0.5 eV of the gap. At 300, 600 and 900 K it is still rising at one of those limits."]}, "run_times": {"this_property": ["r²SCAN+SOC single point with band energies, 3 runs (13 atoms, 108 k-points): from 9 s (bands at 21 k-points) to 33 s (bands at 89 k-points) on 16 vCPUs (Intel Xeon), summing to 57 s.", "BoltzTraP2, band interpolation and Boltzmann transport (13 atoms, 14 bands, 114 irreducible k-points): 5 s on 4 vCPUs (AMD EPYC).", "BoltzTraP2, band interpolation and search for valleys (13 atoms, 14 bands, 114 irreducible k-points): 4 s on 4 vCPUs (AMD EPYC).", "Together these used 16 vCPU-minutes."]}}